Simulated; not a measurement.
{"formula": "NaCaSiO3(OH)", "space_group": "P2_1", "property": "point defect", "of": {"defect": "Ca on Na's site"}, "method": {"name": "HSE06 supercell at one k-point, with the atoms held where r²SCAN left them after a search in PBEsol, and corrected for its size", "program": "VASP 6.6.1, with our DFT code for the band gap and the permittivities, and pydefect 0.10.1 for the correction"}, "notes": ["Charges from +1 to −1 were calculated, in a supercell of 96 atoms whose images lie 9.8 Å apart. There, at one mean-value k-point, away from Γ, VASP relaxed eleven defect structures with PBEsol, and then, with r²SCAN, the best at each charge that the defect held. A relaxation stops, often at its first step in the second functional, once it is predicted to gain under 4 meV more in the first or 8 meV in the second, and that gain is counted. One that runs out of steps may have up to 50 meV left. The size correction (after Kumagai and Oba) uses a static permittivity of 6.8 to 12.1 by axis.", "This Ca has its usual valence at a charge of +1, so at −1 the last electrons may be trapped on the host's atoms beside it. Only the nearest neighbours are listed, so longer bonds may be left out.", "The remaining notes are on the crystal's structure and ground state.", "The gap in r²SCAN is typically 20 to 30% too narrow, by our tests."], "caution": "Some of these results are doubtful; see the notes after them.", "structure": {"cell": {"a": 5.4, "b": 7.033, "c": 5.453, "beta": 116.46}, "sites": [["Na", "2a", 0.1376, 0, 0.2572], ["Ca", "2a", 0.504, 0.2516, -0.007], ["H", "2a", 0.4603, 0.268, 0.4639], ["Si", "2a", 0.1566, 0.5116, 0.3737], ["O", "2a", 0.1755, 0.0024, 0.802], ["O", "2a", 0.2651, 0.5047, 0.7032], ["O", "2a", 0.2885, 0.6928, 0.2884], ["O", "2a", 0.2888, 0.315, 0.2948]], "relaxed_in": "r²SCAN", "starting_structure": "a measured one from the Crystallography Open Database"}, "values": {"host_band_gap_eV": 6.29, "stable_charges": [1, -1], "transition_levels": [{"charges": "+1/-1", "above_valence_band_eV": 4.82, "below_conduction_band_eV": 1.47}]}, "ground_state": {"method": "r²SCAN", "program": "our DFT code", "energy_above_hull_meV_per_atom": 0, "magnetic_order": "none"}, "notes_on_the_results": {"notes": ["VASP then ran HSE06 on three of the defect's structures and on the perfect cell, with the atoms held. Those are the states that were stable in r²SCAN or might become so, and the hybrid hasn't tested any other charge. The valence-band top is the perfect cell's highest level, moved by r²SCAN's step from its k-point to the true top, and the gap of 6.3 eV is HSE06's by our DFT code.", "As the Fermi level rises through the gap, the defect's charge goes from +1 to −1. (+1/−1) lies 4.82 eV above the valence-band top and 1.47 eV below the conduction-band bottom. It takes more than one electron at once (negative U), and there the charge 0 lies 1.38 eV higher by a hydrogen-like estimate.", "At a charge of +1, it has 5 O at 2.27 to 2.58 Å and 2 H at 2.48 to 2.60 Å, where Na had 4 O at 2.28 to 2.58 Å and 2 H at 2.47 to 2.60 Å. At a charge of −1, it has 1 H at 2.04 Å and 4 O at 2.31 to 2.44 Å, where Na had 4 O at 2.28 to 2.58 Å and 2 H at 2.47 to 2.60 Å (of which 1 H is now 2.84 Å away), and one H atom has moved 2.0 Å off its site.", "At a charge of −1 each of the search's usual starting structures that settled in PBEsol left the extra electrons in its conduction band, which lies too low, or just below it, in an orbital that reaches far from the defect. In the perfect supercell, the best of nine other k-points puts the lowest empty level 0.66 eV higher than the usual one does. So four distorted starting structures were relaxed again at that k-point, whose total energies can't be set against the usual one's. The lowest structure that kept those electrons localised was relaxed in r²SCAN at the usual k-point, and kept them there too. Their orbital's largest share, 39%, is on one H. That H was a proton on one of the host's O atoms. It has left it and taken both electrons, and is now a hydride ion. So the charge of −1 sets in at the Fermi level at which the host is chemically reduced beside the defect, and not at that of an orbital in the gap. The change of zero-point energy is left out, and no barrier was calculated, so the unreacted donor may persist. The hydride may also go on to form H₂ with a second proton, which wasn't calculated, and would make the level deeper.", "HSE06 often makes so wide a gap too narrow, by a few tenths of an eV or, in the widest, by over 2 eV, so levels may lie further from one edge or both than is given, and one just inside the true gap may be missed."], "on_the_method": {"known_error": "This sort of defect wasn't checked systematically, but donors' levels deeper than 0.1 eV were 0.3 eV from measured ones on average, and anion vacancies' 0.5 eV."}}, "run_times": {"this_property": ["Our DFT code, r²SCAN single point (16 atoms, 48 k-points): 11 s on 4 vCPUs (Intel Xeon Platinum 8488C).", "Our DFT code, HSE06 single point with band energies (16 atoms, 32 k-points, bands at 1 k-point): 38 s on 16 vCPUs (AMD EPYC).", "Our DFT code, r²SCAN single point with band energies (16 atoms, 96 k-points, bands at 4 k-points): 22 s on 4 vCPUs (AMD EPYC).", "Our DFT code, r²SCAN DFPT Γ-point phonons, permittivity and Born charges with their ground state (16 atoms, 48 k-points, further k-points of its own for the field's response): 29 s on 16 vCPUs (AMD EPYC).", "pydefect, finite-size charge corrections, 11 runs: 2 to 3 s each on 4 vCPUs (AMD EPYC), summing to 26 s.", "pydefect, finite-size charge corrections, 2 runs: 3 to 5 s each on 16 vCPUs (AMD EPYC).", "Its runs, timed or not, include those on the perfect crystal, and the semilocal search for the defect's structures."]}}